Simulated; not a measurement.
{"material": "amorphous SiO₂/largely crystalline HfO₂ with an oxide layer of 75% Al and 25% Y", "family": "dipole layers between amorphous silica and largely crystalline hafnia", "design": {"dopant": "Al", "codopant": "Y", "share": 25}, "added_cations_1e14_per_cm2": {"Al": 5.44, "Y": 1.81}, "method": "Learned potentials made this structure. NEP89 quenched the two films, and PET-MAD relaxed them, and then, with every mass set to 25 u, melted the middle of the stack at 5000 K, held it at 3200 K for 4.5 ps, cooled it to 1400 K in 9 ps and then to 100 K, and relaxed it. r²SCAN at 500 eV (PAW, Γ point, dipole correction) then relaxed it for up to 12 steps, towards 0.12 eV/Å. Atoms tagged 0 stayed where the potentials put them, and those tagged 2 moved as one body. The undoped stacks' and crystalline oxides' values were calculated beforehand in the DFT code, with the same PAW files. A threshold shift is the vacuum step of a blank, which is the same stack with a layer of HfO₂, less this stack's.", "check_against_measurements": "This method missed its check: for six elements, differences between mean shifts were 0.32 V off, where 0.25 was allowed and predicting no change gives 0.44. That supports a large change's direction, and not its size. The other quantities are unchecked. Measured with Al alone, in other stacks: +40 mV for each 10¹⁴/cm² (Suarez-Segovia et al., IEEE Electron Device Letters), and +0.12 V for 0.56 nm of its oxide (Zheng et al., IEEE Transactions on Electron Devices, 2022). Measured with Y alone, in other stacks: −0.14 V for 0.1 nm of its oxide, and −0.22 V for 0.7 nm (Zheng et al., IEEE Transactions on Electron Devices, 2022).", "limits": "There is no silicon channel, gate metal or fixed charge, and the layer was put at the interface by hand. The potentials have no explicit long-range electrostatics. PET-MAD's energies favour large dipoles more than r²SCAN's do, so it probably exaggerates differences between layers. The slab's free faces can set its gap. The melt's height is fixed by an assumed volume for each oxide, which the added thickness mostly repeats.", "note": "This is one small glass. Its step scatters from glass to glass by 0.6 to 1.2 V, depending on the layer, so only the mean of many is a prediction. A state's shares are as the DFT code divides it among the atoms, and another division would give other shares.", "zero_of_the_shifts": "The blank only adds HfO₂ to HfO₂, which should shift nothing, yet its vacuum step lies 0.26 ± 0.05 V from that of the stack with no layer, for an unknown cause. So the zero of these shifts is unsure by about that much, and those from the blank were mostly more negative than the measured ones. This layer's mean shift is negative from the blank and positive from the stack with no layer, so the calculation doesn't show which way it moves a threshold.", "threshold_shift_of_all_cells_V": {"mean": -0.074, "standard_error": 0.081, "cells": 128, "mean_from_the_stack_with_no_layer": 0.19}, "r2SCAN": {"vacuum_step_hafnia_less_silica_eV": -1.788, "slab_gap_eV": 4.297, "highest_filled_state_shares": {"O": 0.94, "Si": 0.0, "Hf": 0.04, "Al": 0.0, "Y": 0.01}, "lowest_empty_state_shares": {"O": 0.4, "Si": 0.0, "Hf": 0.59, "Al": 0.0, "Y": 0.0}, "threshold_shift_V": 0.169, "largest_force_left_eV_per_angstrom": 0.085, "dopants": {"Al": {"effective_coordination_number": 4.08, "oxygen_bond_angstrom": 1.791, "share_of_its_oxygens_on_Si": 0.47, "share_of_its_oxygens_on_Hf": 0.53}, "Y": {"effective_coordination_number": 5.2, "oxygen_bond_angstrom": 2.303, "share_of_its_oxygens_on_Si": 0.5, "share_of_its_oxygens_on_Hf": 0.5}}, "Si_O_Si_bridges": 41, "oxygens_on_one_Si": 14, "O_O_bonds": 0}, "structure_from_the_learned_potentials": {"cell_angstrom": [10.5, 10.5, 29.0], "elements": "O O O O O O Si Si O Si Si O Si Si O O O Si O O O O O Si O Si O O O O O O Si O O Si Si Si O Si O O O O Si O O O Si O O Si Si Si O Si O O O Si O Si O O O Si O O O Si O O O Hf O Hf O O Hf O O O O O Hf Hf O O O O O O Hf O Hf O O O O Hf O O O O O O Hf Hf Hf Hf O O Hf O O O Hf Hf O O O Hf O O O Hf Hf Hf O Hf O O O Hf Hf O O Hf O O O O O Hf Al O O Al O Y O Al Al O Y O O O O O O O Al Al", "tags": "01001011010111000000111110000110010111011001010100001110001000111111111121122112221212221211211211112221111212112222212221212222212112111211211111111111111111111111", "positions_angstrom": [[6.141, 8.973, 7.56], [1.867, 6.852, 12.439], [9.391, 1.949, 9.319], [10.166, 5.298, 6.513], [1.28, 7.758, 10.064], [6.963, 2.756, 8.672], [8.336, 3.229, 9.464], [8.612, 6.869, 16.644], [1.742, 6.793, 5.741], [4.335, 9.321, 10.882], [8.683, 5.002, 7.12], [8.379, 0.393, 11.345], [8.84, 4.361, 12.303], [2.706, 1.002, 12.438], [5.403, 3.307, 6.714], [3.148, 7.397, 7.918], [1.824, 9.548, 8.242], [3.17, 6.574, 6.514], [3.683, 3.306, 8.692], [4.172, 9.455, 9.309], [5.852, 9.705, 11.329], [7.967, 5.727, 12.636], [9.888, 7.303, 13.259], [4.218, 4.628, 9.846], [3.868, 7.798, 11.179], [0.199, 6.823, 6.264], [8.494, 9.266, 6.836], [4.538, 7.1, 5.785], [6.724, 8.22, 5.264], [5.071, 4.15, 11.11], [8.618, 6.033, 15.205], [7.877, 6.436, 6.898], [0.592, 8.653, 8.83], [2.967, 5.569, 10.296], [10.077, 9.801, 9.313], [8.997, 0.422, 9.811], [0.94, 7.383, 13.613], [6.83, 0.377, 11.918], [7.638, 0.006, 9.074], [7.424, 9.57, 14.626], [1.146, 1.32, 12.314], [3.407, 5.007, 6.765], [8.854, 4.558, 8.693], [1.274, 6.582, 15.08], [5.357, 8.448, 6.202], [5.236, 5.409, 18.015], [4.016, 9.436, 6.544], [1.153, 8.847, 14.287], [8.147, 7.855, 6.054], [7.968, 3.675, 6.434], [6.979, 1.038, 6.726], [7.304, 10.127, 7.547], [4.991, 2.932, 12.198], [8.43, 6.81, 13.729], [6.931, 0.134, 13.518], [4.506, 4.257, 7.681], [0.11, 7.644, 7.666], [5.345, 5.358, 8.594], [8.444, 1.882, 15.656], [3.329, 9.028, 7.993], [9.567, 7.525, 5.286], [6.842, 2.643, 7.062], [8.136, 3.627, 11.026], [8.779, 3.508, 13.725], [3.232, 10.257, 11.576], [9.512, 0.696, 15.894], [5.122, 3.444, 13.722], [3.037, 0.721, 14.013], [7.439, 8.066, 13.968], [2.465, 7.006, 10.916], [1.776, 5.213, 17.601], [10.428, 4.464, 12.147], [10.373, 3.499, 23.734], [3.246, 9.283, 18.323], [1.556, 7.867, 17.924], [10.371, 10.189, 22.209], [5.121, 9.071, 21.921], [10.36, 7.611, 19.829], [4.945, 6.657, 19.638], [5.121, 6.349, 21.722], [5.122, 3.819, 21.912], [6.869, 3.5, 23.731], [3.543, 2.463, 19.746], [8.621, 9.074, 21.916], [5.346, 1.298, 19.634], [6.871, 4.938, 22.202], [10.374, 6.305, 23.674], [10.369, 1.056, 23.686], [1.591, 10.438, 18.394], [1.62, 9.069, 21.917], [0.15, 5.047, 19.93], [3.316, 5.183, 19.904], [1.62, 7.597, 23.306], [3.441, 10.44, 20.108], [3.541, 3.772, 18.162], [8.622, 3.824, 21.92], [6.453, 9.877, 15.892], [7.05, 7.399, 16.695], [8.683, 5.891, 17.983], [6.569, 9.347, 17.956], [5.129, 1.098, 21.725], [8.621, 6.352, 21.719], [3.368, 8.745, 23.736], [6.846, 10.405, 20.105], [6.506, 7.883, 19.631], [8.447, 8.714, 18.507], [6.994, 4.044, 18.484], [1.621, 2.35, 23.31], [8.36, 7.025, 19.746], [5.12, 7.598, 23.308], [1.759, 2.734, 18.034], [0.479, 1.025, 15.219], [10.373, 4.936, 22.202], [3.372, 6.303, 23.678], [1.626, 6.346, 21.72], [10.369, 8.747, 23.733], [3.371, 10.184, 22.208], [10.412, 9.22, 18.506], [6.87, 6.306, 23.677], [6.872, 8.748, 23.734], [8.622, 1.104, 21.725], [1.786, 1.415, 19.682], [1.623, 3.817, 21.916], [3.494, 2.35, 11.983], [3.372, 3.497, 23.733], [3.372, 4.935, 22.203], [8.62, 7.602, 23.304], [5.123, 2.352, 23.307], [3.374, 1.055, 23.677], [8.566, 1.324, 19.491], [1.617, 1.097, 21.728], [4.78, 7.945, 17.665], [10.46, 2.341, 19.784], [6.871, 10.19, 22.21], [0.073, 3.8, 18.36], [10.13, 10.362, 20.111], [4.068, 3.193, 16.28], [8.622, 2.351, 23.311], [7.014, 2.587, 20.03], [8.731, 3.08, 18.229], [6.876, 1.057, 23.685], [5.412, 2.82, 18.21], [7.14, 0.874, 17.953], [1.604, 6.487, 19.523], [4.039, 4.254, 14.872], [6.088, 1.809, 11.783], [9.937, 7.854, 16.594], [5.389, 6.592, 16.622], [2.441, 9.401, 16.262], [6.043, 1.828, 16.227], [10.293, 4.078, 16.11], [8.589, 3.675, 15.492], [1.242, 8.047, 16.13], [8.944, 9.892, 15.089], [0.622, 2.949, 13.532], [4.521, 5.869, 15.351], [2.236, 4.14, 14.613], [7.067, 3.919, 16.373], [6.942, 5.39, 20.043], [9.674, 0.388, 17.48], [4.805, 0.068, 17.986], [3.265, 7.77, 19.788], [1.848, 10.398, 14.931], [1.324, 4.971, 15.854]]}, "structure_after_r2SCAN": {"cell_angstrom": [10.5, 10.5, 29.0], "elements": "O O O O O O Si Si O Si Si O Si Si O O O Si O O O O O Si O Si O O O O O O Si O O Si Si Si O Si O O O O Si O O O Si O O Si Si Si O Si O O O Si O Si O O O Si O O O Si O O O Hf O Hf O O Hf O O O O O Hf Hf O O O O O O Hf O Hf O O O O Hf O O O O O O Hf Hf Hf Hf O O Hf O O O Hf Hf O O O Hf O O O Hf Hf Hf O Hf O O O Hf Hf O O Hf O O O O O Hf Al O O Al O Y O Al Al O Y O O O O O O O Al Al", "tags": "01001011010111000000111110000110010111011001010100001110001000111111111121122112221212221211211211112221111212112222212221212222212112111211211111111111111111111111", "positions_angstrom": [[6.141, 8.973, 7.56], [1.857, 6.718, 12.36], [9.391, 1.949, 9.319], [10.166, 5.298, 6.513], [1.283, 7.737, 10.046], [6.963, 2.756, 8.672], [8.335, 3.215, 9.442], [8.601, 6.653, 16.553], [1.742, 6.793, 5.741], [4.386, 9.191, 10.859], [8.683, 5.002, 7.12], [8.402, 0.332, 11.342], [8.813, 4.193, 12.282], [2.723, 0.849, 12.41], [5.403, 3.307, 6.714], [3.148, 7.397, 7.918], [1.824, 9.548, 8.242], [3.17, 6.574, 6.514], [3.683, 3.306, 8.692], [4.172, 9.455, 9.309], [5.917, 9.55, 11.27], [7.941, 5.554, 12.583], [9.853, 7.161, 13.163], [4.21, 4.575, 9.837], [3.895, 7.665, 11.096], [0.199, 6.823, 6.264], [8.494, 9.266, 6.836], [4.538, 7.1, 5.785], [6.724, 8.22, 5.264], [5.046, 4.056, 11.095], [8.621, 5.851, 15.107], [7.877, 6.436, 6.898], [0.592, 8.653, 8.83], [2.928, 5.483, 10.241], [10.077, 9.801, 9.313], [9.004, 0.418, 9.807], [0.905, 7.205, 13.526], [6.84, 0.26, 11.867], [7.638, 0.006, 9.074], [7.395, 9.374, 14.526], [1.158, 1.114, 12.232], [3.407, 5.007, 6.765], [8.854, 4.558, 8.693], [1.216, 6.362, 14.972], [5.357, 8.448, 6.202], [5.233, 5.139, 17.9], [4.016, 9.436, 6.544], [1.153, 8.657, 14.204], [8.147, 7.855, 6.054], [7.968, 3.675, 6.434], [6.979, 1.038, 6.726], [7.304, 10.127, 7.547], [4.978, 2.788, 12.124], [8.41, 6.643, 13.653], [6.903, -0.006, 13.469], [4.506, 4.257, 7.681], [0.11, 7.644, 7.666], [5.345, 5.358, 8.594], [8.427, 1.632, 15.577], [3.329, 9.028, 7.993], [9.567, 7.525, 5.286], [6.842, 2.643, 7.062], [8.088, 3.523, 11.001], [8.723, 3.289, 13.659], [3.316, 10.07, 11.658], [9.491, 0.448, 15.804], [5.114, 3.238, 13.661], [3.011, 0.619, 14.004], [7.391, 7.882, 13.858], [2.46, 6.925, 10.854], [1.741, 4.944, 17.497], [10.404, 4.284, 12.145], [10.355, 3.184, 23.609], [3.236, 9.002, 18.215], [1.552, 7.582, 17.8], [10.353, 9.874, 22.084], [5.104, 8.756, 21.796], [10.355, 7.326, 19.721], [4.925, 6.375, 19.53], [5.103, 6.034, 21.597], [5.104, 3.504, 21.787], [6.851, 3.185, 23.606], [3.539, 2.179, 19.642], [8.603, 8.759, 21.791], [5.336, 1.015, 19.513], [6.853, 4.623, 22.077], [10.356, 5.99, 23.549], [10.351, 0.741, 23.56], [1.564, 10.148, 18.302], [1.602, 8.754, 21.792], [0.129, 4.754, 19.812], [3.308, 4.89, 19.784], [1.602, 7.282, 23.18], [3.426, 10.149, 19.988], [3.531, 3.488, 18.061], [8.604, 3.509, 21.795], [6.432, 9.637, 15.798], [7.029, 7.154, 16.604], [8.678, 5.646, 17.866], [6.556, 9.069, 17.856], [5.111, 0.783, 21.6], [8.603, 6.037, 21.594], [3.35, 8.43, 23.611], [6.83, 10.108, 19.978], [6.486, 7.589, 19.534], [8.426, 8.431, 18.415], [6.98, 3.757, 18.378], [1.603, 2.035, 23.185], [8.346, 6.742, 19.641], [5.103, 7.283, 23.183], [1.758, 2.446, 17.926], [0.458, 0.791, 15.156], [10.356, 4.621, 22.077], [3.354, 5.988, 23.553], [1.608, 6.031, 21.595], [10.352, 8.432, 23.608], [3.353, 9.868, 22.082], [10.394, 8.93, 18.401], [6.853, 5.991, 23.552], [6.854, 8.432, 23.609], [8.604, 0.789, 21.6], [1.779, 1.131, 19.566], [1.605, 3.502, 21.791], [3.485, 2.193, 11.91], [3.355, 3.182, 23.608], [3.354, 4.62, 22.078], [8.602, 7.287, 23.179], [5.105, 2.037, 23.182], [3.356, 0.74, 23.552], [8.554, 1.037, 19.367], [1.599, 0.782, 21.602], [4.764, 7.671, 17.567], [10.448, 2.051, 19.665], [6.854, 9.874, 22.084], [0.063, 3.507, 18.248], [10.097, 10.069, 19.999], [4.043, 2.939, 16.175], [8.604, 2.036, 23.186], [7.004, 2.301, 19.919], [8.717, 2.802, 18.112], [6.858, 0.742, 23.56], [5.398, 2.539, 18.098], [7.112, 0.606, 17.85], [1.584, 6.199, 19.4], [4.001, 4.021, 14.789], [6.073, 1.671, 11.696], [9.919, 7.647, 16.506], [5.378, 6.331, 16.52], [2.444, 9.161, 16.169], [6.012, 1.572, 16.109], [10.265, 3.836, 16.008], [8.566, 3.416, 15.417], [1.232, 7.824, 16.025], [8.924, 9.662, 14.971], [0.594, 2.721, 13.467], [4.455, 5.635, 15.278], [2.2, 3.914, 14.527], [7.044, 3.674, 16.273], [6.933, 5.099, 19.929], [9.642, 0.106, 17.383], [4.782, -0.207, 17.873], [3.24, 7.477, 19.679], [1.846, 10.198, 14.866], [1.284, 4.752, 15.753]]}, "run_times": ["melt and quench of 2 cells with the learned potential PET-MAD, 64 runs (164 atoms): 2,008 to 5,995 s each on 4 vCPUs (AMD EPYC, Intel Xeon).", "r²SCAN relaxation, 128 runs (164 atoms): 88 to 833 s each on 16 vCPUs (AMD EPYC, Intel Xeon).", "HSE06 single point, 4 runs (164 atoms): 411 to 614 s each on 16 vCPUs (AMD EPYC)."]}